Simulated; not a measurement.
{"formula": "ZnFeCrO4", "space_group": "Imma", "property": "magnetic ground state among collinear orders", "method": {"name": "r²SCAN+U (U = 2.5 eV on Fe and 1 eV on Cr)", "program": "dft", "known_error": "On oxides and halides with a U in our tests, it told rightly whether a magnet has a net moment or is an antiferromagnet in 158 of 184, missed measured ordered moments by 0.3 μB on average, and gave an order to 10 of 11 that really have none. Its competing phases and elements may have used one too. Put on one zero, their energies agreed within 0.13 meV per atom in nine of ten, but about one magnetic run in fifty ended in another state."}, "notes": ["The moments are spins alone, and a site's is that within a sphere whose radius is about 0.4 of its atom's shortest bond.", "A label such as O1 counts that element's sites, in the structure's order.", "In our tests on oxides, the gap in r²SCAN with a U missed measured ones by 0.5 eV on average, and was about as often too wide as too narrow."], "caution": "Some of these results are doubtful; see the notes after them.", "values": {"magnetic_order": "ferrimagnetic", "kind_of_order_is_decided_in_this_method": true, "net_moment_μB_per_formula_unit": 2.0, "magnetisation_T": 0.32, "site_moments_μB": {"Fe": 4.0, "Cr": -2.45, "O1": 0.2, "O2": 0.1}, "list_of_orders": [{"order": "the ground state's order (spins opposed in none of the Fe–Fe pairs at 2.97 Å, all of the Cr–Fe pairs at 2.97 Å and none of the Cr–Cr pairs at 2.97 Å)", "energy_meV_per_magnetic_atom": -38}, {"order": "spins opposed in half of the Fe–Fe pairs at 2.97 Å, 3/4 of the Cr–Fe pairs at 2.97 Å and half of the Cr–Cr pairs at 2.97 Å", "energy_meV_per_magnetic_atom": -34}, {"order": "spins opposed in none of the Fe–Fe pairs at 2.97 Å, half of the Cr–Fe pairs at 2.97 Å and all of the Cr–Cr pairs at 2.97 Å", "energy_meV_per_magnetic_atom": -29}, {"order": "spins opposed in all of the Fe–Fe pairs at 2.97 Å, half of the Cr–Fe pairs at 2.97 Å and all of the Cr–Cr pairs at 2.97 Å", "energy_meV_per_magnetic_atom": -25}, {"order": "parallel spins", "energy_meV_per_magnetic_atom": 0}]}, "structure": {"cell": {"a": 5.93, "b": 5.943, "c": 8.372}, "sites": [["Zn", "4e", 0, 0.25, 0.6267], ["Fe", "4c", 0.25, 0.25, 0.25], ["Cr", "4a", 0, 0, 0], ["O", "8h", 0, 0.0192, 0.2377], ["O", "8i", 0.2256, 0.25, 0.0078]], "relaxed_in": "r²SCAN+U (U = 2.5 eV on Fe and 1 eV on Cr)", "starting_structure": "a calculated one from the Materials Project"}, "ground_state": {"method": "r²SCAN+U", "program": "dft", "energy_above_hull_meV_per_atom": 0}, "notes_on_the_results": {"notes": ["By their coarse meshes of k-points, the list's energies can be several meV off.", "Spins are opposed in all of the Cr–Fe pairs at 2.96 Å and in none of the Fe–Fe pairs at 2.97 Å.", "This is the lowest state found from 12 collinear starts. The list's distances and energies, per Fe or Cr atom, are from rougher runs with fewer k-points, on the structure relaxed from parallel spins. With the two compared states relaxed and with the full k-points, this state lies 39 meV per Fe or Cr atom below parallel spins. The list leaves out further states, from −25 up."]}}